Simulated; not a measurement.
{"formula": "Ni3Si", "space_group": "Pm-3m", "property": "relaxed structure and ground state", "method": {"name": "revPBE+D3", "program": "dft", "in_general": "The crystal is relaxed with density functional theory in a plane-wave PAW code, using revPBE+D3, with spin. That is revPBE, a GGA functional, with the D3(BJ) correction for dispersion forces. DFT starts from a learned potential's guess (PET-MAD or PET-OMat) where that lies near the starting structure, and from the starting structure too where the guess goes far. A few collinear magnetic orders are tried wherever a moment survives, and the relaxation keeps the starting symmetry unless such an order lowers it. All this is at 0 K, for perfectly ordered crystals, without zero-point energy, spin–orbit coupling or a Hubbard U."}, "structure": {"cell": {"a": 3.446}, "sites": [["Ni", "3c", 0, 0.5, 0.5], ["Si", "1a", 0, 0, 0]], "relaxed_in": "revPBE+D3", "starting_structure": "a calculated one from the Materials Project", "before_relaxation": {"space_group": "Pm-3m", "cell": {"a": 3.464}, "sites": [["Ni", "3c", 0, 0.5, 0.5], ["Si", "1a", 0, 0, 0]]}}, "values": {"volume_Å3_per_atom": 10.23, "density_g_per_cm3": 8.29, "formation_energy_eV_per_atom": -0.578, "band_gap_eV": 0.0, "magnetic_order": "none"}, "notes_on_the_results": {"notes": ["Relaxed Ni₃Si: space group Pm-3m, 4 atoms in the primitive cell, 10.23 Å³ per atom, 8.29 g/cm³", "Neighbours: Ni has 8 Ni at 2.44 Å and 4 Si at 2.44 Å [cuboctahedron]. Si has 12 Ni at 2.44 Å [cuboctahedron]. The shortest Si–Si distance is 3.45 Å.", "Formation energy: −0.578 eV per atom, from ferromagnetic fcc Ni (space group Fm-3m) and Si (space group Fd-3m).", "Magnetism: no moments. No lower state came from starting with parallel spins.", "Band gap (revPBE+D3): none, so it is a metal. The density of states at the Fermi level, averaged over about 0.1 eV, is 0.49 per eV per atom."]}, "run_times": {"this_calculation": ["revPBE+D3 single point, 4 runs (4 atoms): from 1 s (686 k-points, light settings) to 4 s (686 k-points, spin-polarised, light settings) on 4 vCPUs, summing to 10 s.", "revPBE+D3 relaxation, 2 runs (4 atoms): 5 s (864 k-points, 5 steps) and 18 s (5,324 k-points, 4 steps) on 4 vCPUs.", "revPBE+D3 single point with band energies (4 atoms, 1,024 k-points, bands at 190 k-points): 4 s on 4 vCPUs (Intel Xeon).", "s-dftd3, D3 dispersion energies at several volumes (4 atoms): 1 s on 4 vCPUs (AMD EPYC).", "Together these used 2.5 vCPU-minutes."]}}